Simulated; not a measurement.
{"formula": "Ti7MoN8", "space_group": "Fm-3m", "property": "phonon-limited electrical resistivity", "method": {"name": "An attempt at harmonic phonons and their coupling to the electrons by linear response in r²SCAN, without spin–orbit coupling", "program": "dft", "known_error": "In our tests, several metals that have been made had an imaginary phonon in PBEsol, and of the 48 that didn't, three had one in r²SCAN."}, "structure": {"cell": {"a": 8.484}, "sites": [["Ti", "4a", 0, 0, 0], ["Ti", "24d", 0, 0.25, 0.25], ["Mo", "4b", 0.5, 0.5, 0.5], ["N", "8c", 0.25, 0.25, 0.25], ["N", "24e", 0.2448, 0, 0]], "relaxed_in": "r²SCAN", "starting_structure": "an ordered model of a disordered alloy, made by putting other elements into a structure from the Materials Project or the Crystallography Open Database and relaxing it with the learned potential PET-OMat"}, "values": {"resistivity_300K_microohm_cm": null}, "ground_state": {"method": "r²SCAN", "program": "dft", "energy_above_hull_meV_per_atom": 29, "magnetic_order": "none"}, "notes_on_the_results": {"notes": ["No value is given. In r²SCAN it has an imaginary harmonic phonon, of 9.8i meV at Γ. The crystal may distort, or be held by its atoms' own motion, or the functional may be wrong. Over the three modes of that frequency, Ti has 42% of the atoms' mean square displacement, Mo 38% and N 21%. Of the mean square motion between Ti and its nearest neighbours (N), 21% is along the bonds and the rest across them. The run stops at the first phonon past about 2.5i meV, so any that it hadn't reached may be more strongly imaginary."]}, "run_times": {"this_property": ["r²SCAN single point, 2 runs (16 atoms): 8 s (4×4×4 k-mesh) and 15 s (9×9×9 k-mesh) on 4 vCPUs (AMD EPYC).", "r²SCAN relaxation (16 atoms, 7×7×7 k-mesh, 4 steps): 9 s on 16 vCPUs (AMD EPYC).", "r²SCAN DFPT electron–phonon coupling with its ground state, Boltzmann resistivity and Eliashberg equations, stopped early after an imaginary phonon (16 atoms, 6×6×6 k-mesh, 2×2×2 q-mesh): 7.6 min on 60 vCPUs (Intel Xeon).", "Together these used 7.7 vCPU-hours."]}}